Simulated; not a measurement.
{"formula": "HgZnTe2", "space_group": "Pmc2_1", "property": "surface energy and band edges", "of": {"face": "(1 1 0)", "termination": "HgZnTe2, with HgZnTe2 at 1.27 Å beneath it as cut"}, "method": {"name": "r²SCAN+rVV10 on a slab, with HSE06 for the band edges that are marked so", "program": "dft", "known_error": "In our tests on ten faces, ionisation energies were on average 0.4 eV off in HSE06 and 0.8 in r²SCAN, and up to 1.1 and 1.7 too low (MgO), and seven faces' affinities 0.3 and 0.4 eV off on average, and up to 0.9 and 1.2; the surface energy is untested."}, "notes": ["The cut breaks 3.1 Hg–Te (2.82 Å) and 3.1 Zn–Te (2.65 Å) bonds per nm², for the two new faces together.", "The slab is bare and stoichiometric. A learned potential (PET-OMat) chose its cut and starting positions, from which r²SCAN+rVV10 relaxed it, with its middle held. A reconstruction may have been missed.", "The remaining notes are on the crystal's structure and ground state.", "The ground state's two gaps alone don't show whether spin–orbit coupling has inverted the bands.", "Without spin–orbit coupling, a narrow gap in r²SCAN+rVV10 of a compound of Sb, Te, Hg or Tl can be too wide as well as too narrow.", "With spin–orbit coupling a gap in r²SCAN+rVV10 is usually too narrow, unless the bands are inverted, so it needn't be nearer the real one than the gap without."], "caution": "Some of these results are doubtful; see the notes after them.", "values": {"surface_energy_J_per_m2": 0.29, "ionisation_energy_eV": 5.15, "electron_affinity_eV": 4.59, "ionisation_energy_hse06_eV": 5.37, "electron_affinity_hse06_eV": 4.38, "gap_at_face_eV": 0.55, "tensile_surface_stress_averaged_over_directions_N_per_m": 0.2, "outer_atoms_move_out_from_slab_middle_A": {"Te": {"least": 0.17, "greatest": 0.28}, "Zn": -0.7, "Hg": -0.64}}, "structure": {"cell": {"a": 4.421, "b": 7.71, "c": 7.327}, "sites": [["Hg", "2a", 0, 0.1731, 0], ["Zn", "2b", 0.5, 0.3364, 0.4907], ["Te", "2a", 0, 0.1769, 0.3834], ["Te", "2b", 0.5, 0.3497, 0.8512]], "relaxed_in": "r²SCAN+rVV10", "starting_structure": "a calculated one from the Alexandria database", "slab": {"atoms": 40, "thickness_A": 19.2, "surface_cell": {"a": 7.33, "b": 8.89, "gamma": 90.0}}}, "ground_state": {"method": "r²SCAN+rVV10", "program": "dft", "energy_above_hull_meV_per_atom": 13, "magnetic_order": "none"}, "notes_on_the_results": {"notes": ["The values leave out spin–orbit coupling, which takes the crystal's gap from 0.55 to 0.33 eV, and can move both band edges. If it inverts the bands, the real face may have states that cross the gap.", "The remaining notes are on the crystal's structure and ground state.", "Another structure of this formula, one built by analogy in space group I-42d, lies 10 meV per atom below the crystal."]}, "run_times": {"this_property": ["The learned potential PET-OMat, first guess at the structure, which DFT may not use (8 atoms): 9 s on 4 vCPUs (Intel Xeon).", "The learned potential PET-OMat, screening and relaxations of candidate slabs, 3 runs (at most 128 atoms): from 28 s (1 face) to 3.6 min (13 faces) on 16 vCPUs (AMD EPYC), summing to 4.8 min.", "r²SCAN+rVV10 relaxation in a fixed cell, 8 runs (cell with vacuum): from 22 s (24 atoms, 20 k-points, 4 steps) to 85 s (24 atoms, 20 k-points, 7 steps) on 16 vCPUs, summing to 7.5 min.", "r²SCAN+rVV10 single point, 8 runs: from 26 s (8 atoms, 140 k-points) to 54 s (16 atoms, 28 k-points, cell with vacuum) on 4 vCPUs (Intel Xeon), summing to 5.0 min.", "r²SCAN+rVV10 single point, 8 runs (cell with vacuum): from 23 s (24 atoms, 16 k-points) to 1.7 min (40 atoms, 16 k-points) on 16 vCPUs (Intel Xeon), summing to 6.8 min.", "r²SCAN+rVV10 single point with band energies, 4 runs (cell with vacuum): from 93 s (24 atoms, 28 k-points, bands at 26 k-points) to 3.1 min (40 atoms, 16 k-points, bands at 16 k-points) on 16 vCPUs (Intel Xeon), summing to 8.4 min.", "r²SCAN+rVV10 single point with band energies, 2 runs (8 atoms, bands at 1 k-point): 13 s (72 k-points) and 17 s (108 k-points) on 4 vCPUs (Intel Xeon).", "HSE06 single point, 5 runs: from 49 s (24 atoms, 6 k-points, cell with vacuum) to 5.3 min (24 atoms, 9 k-points, cell with vacuum) on 16 vCPUs, summing to 9.7 min.", "Together these used 10 vCPU-hours.", "These runs were for 4 cuts of its faces together."]}}